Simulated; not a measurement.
{"formula": "FeSbF4", "space_group": "C2/m", "property": "orbital make-up of the electronic states", "method": {"name": "r²SCAN+U (U = 2.5 eV on Fe), with Löwdin's projections of the states", "program": "our DFT code", "known_error": "In our tests on eleven compounds of Cr to Ni, VASP's U, which acts on other orbitals than our DFT code's, gave the d states 1 to 9 points more of the valence edge, in one made the lowest empty state another band's, and moved the d states' centre up by up to 0.4 eV and the anion's p down by up to 0.6 in the five where those were compared, while another choice of orbitals often changes a share by 10 to 60% of itself."}, "notes": ["Our DFT code projects the states on free atoms' orbitals, made orthogonal by Löwdin's method, and our own script averages over energy, so counts and shares are approximate.", "A shell's centre is the mean energy of the middle 80% of its filled states, over all its element's atoms, and its marks are the means around their 10% and 90% points. Its count includes its share of the bonds, so a formally empty shell has one too.", "What a shell has below the lowest energy that is counted, as in the 2s bands of N, O and F, is left out, so its count can be short.", "Energies are from the valence-band top, and states are counted down to −12 eV, or −17 for Sb 5s. A shell may have gaps between its marks, so its centre is a mean and needn't be a level. Weight in a distant band can pull a mark far out, and the centre too.", "The U lowers the filled states of the shell that it acts on and raises the empty ones, so these figures depend on its size.", "The shares of the highest filled and the lowest empty state are means over any states that are degenerate with them. Those within 0.3 eV can differ, since a flatter band nearby can outweigh that state.", "The rest of the states lies in shells that aren't named, such as most elements' outer s, or in no orbital, as between the atoms. Most metals' empty p shells aren't projected on, so their neighbours' counts and shares take in part of that weight.", "These states are calculated without spin–orbit coupling, which would split Sb 5p.", "The remaining notes are on the crystal's structure and ground state.", "In our tests on five chlorides and bromides, the gap in r²SCAN with a U was up to 1.5 eV too narrow. We have tested no fluoride, whose gap may be several eV too narrow.", "r²SCAN+U can choose the wrong magnetic order, or give one to a crystal that really has none."], "caution": "The crystal's structure or ground state is in some doubt; see the notes after the results.", "values": {"filled_shells": {"Fe 3d": {"electrons_per_atom": 6.1, "centre_eV": -4.42, "lower_mark_eV": -7.5, "upper_mark_eV": -1.5}, "Sb 5s": {"electrons_per_atom": 1.7, "centre_eV": -8.74, "lower_mark_eV": -11.5, "upper_mark_eV": -3.2}, "Sb 5p": {"electrons_per_atom": 1.8, "centre_eV": -4.59, "lower_mark_eV": -8.4, "upper_mark_eV": -0.5}, "F 2p": {"electrons_per_atom": 5.7, "centre_eV": -6.11, "lower_mark_eV": -8.0, "upper_mark_eV": -4.3}}, "shares_within_0.3_eV_of_the_valence_band_top_percent": {"Sb 5p": 60, "F 2p": 19, "Sb 5s": 13, "Fe 3d": 2, "the rest": 6}, "shares_within_0.3_eV_of_the_conduction_band_bottom_percent": {"Sb 5p": 60, "F 2p": 19, "Sb 5s": 13, "Fe 3d": 2, "the rest": 5}, "shares_of_the_highest_filled_state_percent": {"Sb 5p": 60, "F 2p": 20, "Sb 5s": 14, "Fe 3d": 1, "the rest": 5}, "shares_of_the_lowest_empty_state_percent": {"Sb 5p": 60, "F 2p": 19, "Sb 5s": 13, "Fe 3d": 2, "the rest": 5}}, "structure": {"cell": {"a": 14.043, "b": 4.568, "c": 7.25, "beta": 118.93}, "sites": [["Fe", "4i", 0.1068, 0, 0.2314], ["Sb", "4i", 0.2135, 0, 0.84], ["F", "4i", 0.0529, 0, 0.8972], ["F", "4i", 0.1141, 0, 0.5207], ["F", "4i", 0.2573, 0, 0.3095], ["F", "4i", 0.353, 0, 0.8096]], "relaxed_in": "r²SCAN+U (U = 2.5 eV on Fe)", "starting_structure": "a calculated one from the Alexandria database"}, "ground_state": {"method": "r²SCAN+U", "program": "our DFT code", "energy_above_hull_meV_per_atom": 281, "magnetic_order": "antiferromagnetic"}, "notes_on_the_results": {"notes": ["The remaining notes are on the crystal's structure and ground state.", "The crystal's relaxation moved far from the starting structure.", "The electrons with a U may settle in several states, and this is the lowest that a search found in this cell."]}, "run_times": {"this_property": ["Our DFT code, r²SCAN+U single point with density of states (12 atoms, 245 k-points, 1,521-point k-mesh for the density of states, spin-polarised): 2.2 min on 16 vCPUs (AMD EPYC)."]}}